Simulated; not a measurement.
{"formula": "CuMnNp2O8", "space_group": "Cmmm", "property": "relaxed structure and formation energy", "method": {"name": "r²SCAN", "program": "dft", "known_error": "On compounds of Pa to Cm in our tests, with or without rVV10, it missed over 50 measured formation enthalpies by 0.07 to 0.08 eV per atom and 147 volumes by 2.2% on average."}, "notes": ["A learned potential took the relaxation's first steps, and DFT finished it. No distortion of lower symmetry was looked for, except any that an order of spins or orbitals brings, so the crystal may be unstable against one.", "The values with spin–orbit coupling rest on a further run, with no atom moved and the spins started along c. All the others leave it out. With Pa to Cm we haven't tested the coupling's effect on the formation energy against measurement, and it can differ much between functionals and between programs.", "The hull is built from a list of measured and predicted phases of these elements, in the same method. Most of those were relaxed by a learned potential and then loosely by DFT, which in a few left the potential's cell as it was.", "In our tests the cohesive energies of 22 transition metals missed by 0.4 eV per atom on average, and a compound carries its elements' errors in proportion.", "In our tests the cohesive energies of Th to Cm missed by up to 1 eV per atom.", "The states at the Fermi level are averaged over about 0.1 eV.", "A label such as O1 counts that element's sites, in the structure's order.", "Our list of phases has no other structure of this formula, so none was compared.", "r²SCAN binds monovalent Cu in oxides too weakly against divalent Cu and the metal, by about 0.1 eV for each Cu atom in our test against measurement. So it makes Cu₂O unstable against CuO and Cu, though the real one is stable.", "A partly filled 5f shell has several states in r²SCAN, and a calculation can end in one that is up to 0.1 eV per atom above the lowest, with another gap and another ranking of the magnetic orders.", "The moments on neptunium are the spins alone, without the orbital moment, which opposes the spin and is usually as large or larger. The real moments on neptunium, and their order, may be quite different, or they may vanish.", "Neptunium has no stable isotope, so this crystal is radioactive.", "Without a U, r²SCAN can turn an insulating oxide or halide with moments into a metal.", "r²SCAN can give a metal moments that are too large, or that the real one lacks, and can choose the wrong order."], "caution": "Some of these results are doubtful; see the notes after them.", "structure": {"cell": {"a": 6.36, "b": 6.526, "c": 7.017}, "sites": [["Cu", "2a", 0, 0, 0], ["Mn", "2d", 0, 0, 0.5], ["Np", "4l", 0, 0.5, 0.2488], ["O", "4g", 0.2964, 0, 0], ["O", "4h", 0.2917, 0, 0.5], ["O", "8n", 0, 0.2007, 0.2632]], "relaxed_in": "r²SCAN", "before_relaxation": {"source": "a calculated one from the Alexandria database", "space_group": "Cmmm", "cell": {"a": 6.625, "b": 6.689, "c": 6.982}, "sites": [["Cu", "2a", 0, 0, 0], ["Mn", "2d", 0, 0, 0.5], ["Np", "4l", 0, 0.5, 0.2482], ["O", "4g", 0.3031, 0, 0], ["O", "4h", 0.3084, 0, 0.5], ["O", "8n", 0, 0.2117, 0.2526]]}}, "values": {"formation_energy_eV_per_atom": -2.488, "energy_above_hull_meV_per_atom": 76, "cohesive_energy_eV_per_atom": 5.7, "band_gap_eV": 0.0, "states_at_fermi_level_per_eV_per_atom": 0.17, "unenhanced_sommerfeld_coefficient_mJ_per_K2_per_mol_of_atoms": 0.4, "density_g_per_cm3": 8.22, "volume_Å3_per_atom": 12.13, "magnetic_order": "ferrimagnetic", "kind_of_order_is_decided_in_this_method": true, "net_moment_μB_per_formula_unit": 6.0, "formation_energy_with_spin_orbit_eV_per_atom": -2.522, "band_gap_with_spin_orbit_eV": 0.0, "states_at_fermi_level_with_spin_orbit_per_eV_per_atom": 0.21, "dimensions_of_bonding": 3, "is_polar": false, "nearest_neighbours_Å": {"Mn–O": 1.85, "Cu–O": 1.88, "Np–O": 1.96}, "neighbours": {"Cu": "6 O (2 at 1.88 and 4 at 2.26 Å, the nearest two 180° apart) [CuO₆ octahedron, uneven bonds, angles 71 to 109°]", "Mn": "6 O (2 at 1.85 and 4 at 2.12 Å, the nearest two 180° apart) [MnO₆ octahedron, uneven bonds, angles 76 to 104°]", "Np": "6 O (2 at 1.96, 2 at 2.17 and 2 at 2.21 Å) [NpO₆ octahedron, uneven bonds, angles 73 to 107°]", "O1": "1 Cu at 1.88 Å and 2 Np at 2.17 Å", "O2": "1 Mn at 1.85 Å and 2 Np at 2.21 Å", "O3": "1 Np at 1.96 Å, 1 Mn at 2.12 Å and 1 Cu at 2.26 Å"}, "shortest_distances_of_other_pairs_Å": {"Np–Np": 3.49, "Cu–Mn": 3.51, "Cu–Np": 3.63, "Mn–Np": 3.64}, "lowest_mixture_of_other_formulas": [{"formula": "Np2O5", "space_group": "C2/c", "share_of_atoms": 0.583, "formation_energy_eV_per_atom": -3.315, "structure_is_from": "the Materials Project"}, {"formula": "MnO2", "space_group": "P4_2/mnm", "share_of_atoms": 0.25, "formation_energy_eV_per_atom": -2.008, "structure_is_from": "the Materials Project"}, {"formula": "CuO", "space_group": "C2/c", "share_of_atoms": 0.167, "formation_energy_eV_per_atom": -0.771, "structure_is_from": "the Materials Project"}], "energy_above_that_mixture_meV_per_atom": 76}, "notes_on_the_results": {"notes": ["Through its 6 O, Cu shares edges with 2 Mn, and corners with 8 Np. Through its 6 O, Mn shares edges with 2 Cu, and corners with 8 Np. Through its 6 O, Np shares edges with 2 Np, and corners with 4 Cu and 4 Mn.", "The formation energy is relative to fcc Cu, antiferromagnetic δ-Mn (lower in r²SCAN than its usual form), α-Np and O₂ molecules.", "It has no gap, as the valence and conduction bands overlap, by at least 0.41 eV. r²SCAN puts the filled 5f levels of neptunium too high and the empty ones too low, which can close a gap, and then makes its magnetic order unreliable.", "With spin–orbit coupling it has no gap, as the valence and conduction bands, of both spins together, overlap by at least 0.41 eV. Without it there is none, as they overlap by at least 0.41 eV. The two overlaps come from different k-points, so a change in them needn't all be the coupling's."]}, "run_times": {"relaxation_and_ground_state": ["The learned potential PET-OMat, first guess at the structure, which DFT may not use (12 atoms): 7 s on 4 vCPUs (Intel Xeon).", "r²SCAN single point, 8 runs (12 atoms, spin-polarised): from 42 s (72 k-points) to 69 s (144 k-points, light settings) on 4 vCPUs (Intel Xeon), summing to 6.8 min.", "r²SCAN single point, 26 runs (spin-polarised): from 21 s (12 atoms, 72 k-points) to 2.4 min (24 atoms, 64 k-points, light settings) on 16 vCPUs, summing to 27 min.", "r²SCAN relaxation, 4 runs (spin-polarised): from 77 s (12 atoms, 256 k-points, 7 steps) to 2.8 min (12 atoms, 256 k-points, 10 steps) on 16 vCPUs (Intel Xeon), summing to 8.1 min.", "r²SCAN single point with band energies, 5 runs (12 atoms, 640 k-points, spin-polarised): from 56 s (bands at 13 k-points) to 94 s (bands at 399 k-points) on 16 vCPUs (Intel Xeon), summing to 6.0 min.", "r²SCAN single point with density of states (12 atoms, 128 k-points, 1,024-point k-mesh for the density of states, spin-polarised): 23 s on 16 vCPUs (Intel Xeon).", "r²SCAN+SOC single point with density of states (12 atoms, 128 k-points, 1,024-point k-mesh for the density of states): 6.9 min on 16 vCPUs (Intel Xeon).", "r²SCAN+SOC single point with band energies (12 atoms, 128 k-points, bands at 16 k-points): 4.5 min on 16 vCPUs (Intel Xeon).", "Together these used 15 vCPU-hours."]}}